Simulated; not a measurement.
{"film": "amorphous In–Ga–Zn oxide (In:Ga:Zn = 1:1:4)", "defect": "one added H", "method": "Plane-wave PAW DFT in VASP 6.6.1, with the potentials In_d, Ga_d_GW, Zn, O and H, at 450 eV, in a periodic amorphous cell of about 72 metal atoms, made self-consistent at the one k-point (¼, ¼, ¼). Each run begins with a rough one in PBEsol, which in a charged cell gives a BRMIX warning, as it starts from neutral atoms. Every run is a single point at a structure that r²SCAN relaxed in our DFT code, in a cell that a learned potential had quenched. A defect's structure is a minimum from a search about one site. It needn't be the lowest there, nor its charge the stable one. The cell has one defect for about 100 O, and a uniform background cancels any charge. Its O are matched to the perfect film's by the least movement, which also names any vacant site, and a distance from the defect is from the nearest of that site and its H. r²SCAN and LAK are meta-GGAs, and HSE06 is a screened hybrid. A hyperfine coupling, as ESR or ENDOR sees it, is between the cell's one unpaired electron and a nucleus, with the atoms at rest, scalar relativity and no spin–orbit coupling. It has an isotropic (Fermi contact) part and a dipolar one, and its principal values include both. The core's polarisation is included for O, and left out for the metals. The nuclear g-factors are 5.586 for ¹H, −0.758 for ¹⁷O, 1.231 for ¹¹⁵In, 1.344 for ⁶⁹Ga and 0.350 for ⁶⁷Zn, from PySCF's table. An atom's spin is that within its own sphere, so the atoms' spins add up to less than one, and H's small sphere holds only about 37% of a neutral H atom's. The spread is the share of the atoms over which the spin lies, by the participation ratio of their spins' sizes. The pattern's standard deviation is that in field of all the ESR lines together, resolved splittings included, from the couplings of all the cell's In, Ga and H, taken as those isotopes, over all directions, at a g of 2 and in a much greater field. It isn't one line's width, and where one nucleus gives most of it, ESR may see separate lines. In, Ga and Zn count as bonded to O within 2.65, 2.35 and 2.5 Å, and to H within 2.45, 2.2 and 2.25, and H to O within 1.3.", "film's_making": "The film is modelled by 6 cubic, periodic and stoichiometric cells of 156 atoms, with no surface and no hydrogen of their own. A learned potential cooled each from a melt, at 10 K/ps from 1,900 to 700 K, at no pressure. 2 more of this film's cells were dropped for beginning to crystallise. r²SCAN relaxed the cells to zero pressure, though a cube keeps a shear stress of about 1 GPa, and aged them: it put a vacancy (neutral, and +2) or a proton at each O, or a hydride beside each metal atom, relaxed, undid that and relaxed again, and kept any form that was over 0.04 eV lower with no O–O or metal–metal bond. A wider search can still find lower ones. A sputtered or ALD film isn't made so, and its structure may differ.", "known_errors": "Such a form is almost never the stable one, and many sites have none. Of about 2,100, 99% lay over the mean of the two neighbouring charges in HSE06, and a neutral H atom by 1.7 to 3.2 eV. In eight small radicals in r²SCAN, each element's largest principal values were on average within 3% of those of PySCF with all electrons. In another, whose spin lies in a p orbital of O, r²SCAN's isotropic part there was 50% too large, and HSE06's 4%. At a Zn with spin in its d shell, the core's term that is left out can exceed the isotropic coupling. In six defects' cells in r²SCAN, four k-points moved the largest isotropic coupling by at most 3%, though in three the gap closed, so a larger cell, which wasn't tried, might not hold the electron so. LAK's and HSE06's values are at r²SCAN's structure, and would differ at their own. No second code has repeated a film.", "lab_check": "Against the largest principal values at ten nuclei, of interstitial Zn in ZnSe, H in CaF₂, muonium in MgO and the radicals ZnH, GaO and InO, HSE06's median miss was 5%, with eight within 30%, which passes our bars of 15% and three quarters. r²SCAN's was 5%, and LAK's 6%. But the only Ga and In among them, in GaO and InO, were 46 and 68% too small in HSE06, 30 and 44% in r²SCAN, and 10 and 12% in LAK. We found no measured coupling of a vacancy, or in a film.", "series": "Hyperfine couplings: added H atoms in amorphous In–Ga–Zn oxide (In:Ga:Zn = 1:1:4)", "cell": {"name": "cell 5, site 97", "atoms_with_no_defect": "In12 Ga12 Zn48 O84", "side_Å": 12.55, "film's_density_g/cm³": 5.7}, "charge": "0", "hydrogen_is": "H on metal", "about_this_form": ["This form is a minimum in r²SCAN, but not in HSE06. Relaxing it in HSE06 in our DFT code led to another structure, with a move of 1.8 Å and a formation energy about 2.0 eV lower, whose highest electron lies in the conduction band. All values here, HSE06's included, are at r²SCAN's structure."], "electrons": "one fewer than O²⁻, OH⁻, H⁻ and H₂ need, as with a neutral H atom or a hole on O", "energy_over_the_mean_of_the_two_neighbouring_charges'_forms_(at_−1,_the_one_that_was_searched_as_H⁻_on_metal)_in_HSE06_in_dft,_which_is_positive_if_this_form_is_never_the_stable_one_eV": 2.1, "spin's_spread": {"r²SCAN": 0.043, "LAK": 0.043, "HSE06": 0.036}, "atom_with_the_most_spin_in_its_sphere": {"r²SCAN": "H 156", "LAK": "H 156", "HSE06": "H 156"}, "nuclei,_which_are_any_H_and_the_atoms_with_the_most_spin_or_contact_density": [{"nucleus": "¹H of atom 156", "neighbours_(and_how_many_O_each_metal_has)": "Zn at 1.73 Å (4 O), Zn at 2.02 Å (5 O); nearest O at 2.45 and 2.50 Å", "spin_in_s,_p_and_d": {"r²SCAN": "0.218 0.001 0.000", "LAK": "0.218 0.000 0.000", "HSE06": "0.252 0.000 0.000"}, "isotropic_coupling_MHz": {"HSE06": 956}, "principal_values_MHz": {"HSE06": [954, 955, 958]}}, {"nucleus": "¹⁷O of atom 128", "neighbours_(and_how_many_O_each_metal_has)": "Zn at 1.95 Å (4 O), Zn at 1.98 Å (5 O), Zn at 2.03 Å (5 O), Zn at 2.12 Å (4 O)", "from_the_defect_Å": 2.5, "in_the_perfect_film": "Zn at 1.92 Å (4 O), Zn at 1.98 Å (5 O), Zn at 2.03 Å (5 O), Zn at 2.13 Å (4 O)", "moved_from_there_Å": 0.04, "spin_in_s,_p_and_d": {"r²SCAN": "0.005 0.144 0.000", "LAK": "0.005 0.154 0.000", "HSE06": "0.005 0.139 0.000"}, "isotropic_coupling_MHz": {"HSE06": -32.7}, "principal_values_MHz": {"HSE06": [-6.2, -6.4, -85.6]}}, {"nucleus": "⁶⁷Zn of atom 71", "neighbours": "O at 1.95, 1.98, 2.08 and 2.18 Å; H at 1.73 Å; nearest metal Zn at 3.06 Å", "from_the_defect_Å": 1.73, "in_the_perfect_film": "O at 1.92, 1.96, 2.02 and 2.17 Å; nearest metal Zn at 2.99 Å", "moved_from_there_Å": 0.16, "spin_in_s,_p_and_d": {"r²SCAN": "-0.014 0.012 0.082", "LAK": "-0.016 0.009 0.087", "HSE06": "-0.015 0.016 0.072"}, "isotropic_coupling_MHz": {"HSE06": -70.9}, "principal_values_MHz": {"HSE06": [-51.2, -71.3, -90.0]}}, {"nucleus": "¹⁷O of atom 104", "neighbours_(and_how_many_O_each_metal_has)": "Zn at 1.91 Å (5 O), Zn at 1.96 Å (4 O), In at 2.06 Å (5 O)", "from_the_defect_Å": 2.45, "in_the_perfect_film": "Zn at 1.92 Å (5 O), Zn at 1.98 Å (4 O), In at 2.06 Å (5 O)", "moved_from_there_Å": 0.12, "spin_in_s,_p_and_d": {"r²SCAN": "0.004 0.070 0.000", "LAK": "0.004 0.073 0.000", "HSE06": "0.004 0.065 0.000"}, "isotropic_coupling_MHz": {"HSE06": -33.3}, "principal_values_MHz": {"HSE06": [-20.6, -20.9, -58.5]}}, {"nucleus": "⁶⁷Zn of atom 54", "neighbours": "O at 1.91, 1.99, 2.19, 2.22 and 2.39 Å; H at 2.02 Å; nearest metal Ga at 2.83 Å", "from_the_defect_Å": 2.02, "in_the_perfect_film": "O at 1.92, 2.00, 2.13, 2.19 and 2.39 Å; nearest metal Ga at 2.83 Å", "moved_from_there_Å": 0.14, "spin_in_s,_p_and_d": {"r²SCAN": "-0.007 0.000 0.033", "LAK": "-0.007 0.000 0.033", "HSE06": "-0.007 0.001 0.027"}, "isotropic_coupling_MHz": {"HSE06": -33.2}, "principal_values_MHz": {"HSE06": [-27.0, -32.8, -39.8]}}, {"nucleus": "⁶⁷Zn of atom 66", "neighbours": "O at 1.90, 1.92, 1.94 and 2.12 Å; nearest metal Zn at 2.66 Å", "from_the_defect_Å": 3.96, "in_the_perfect_film": "O at 1.90, 1.92, 1.94 and 2.13 Å; nearest metal Zn at 2.64 Å", "moved_from_there_Å": 0.02, "spin_in_s,_p_and_d": {"r²SCAN": "-0.002 -0.001 0.008", "LAK": "-0.002 -0.002 0.008", "HSE06": "-0.002 -0.001 0.004"}, "isotropic_coupling_MHz": {"HSE06": -7.0}, "principal_values_MHz": {"HSE06": [-6.3, -6.7, -7.9]}}, {"nucleus": "¹¹⁵In of atom 8", "neighbours": "O at 2.05, 2.06, 2.18, 2.19 and 2.30 Å; nearest metal Zn at 3.07 Å", "from_the_defect_Å": 3.55, "in_the_perfect_film": "O at 2.06, 2.06, 2.18, 2.19 and 2.31 Å; nearest metal Zn at 3.06 Å", "moved_from_there_Å": 0.01, "spin_in_s,_p_and_d": {"r²SCAN": "-0.001 0.000 0.000", "LAK": "-0.001 -0.001 0.000", "HSE06": "-0.001 0.000 0.000"}, "isotropic_coupling_MHz": {"HSE06": -20.3}, "principal_values_MHz": {"HSE06": [-19.7, -20.5, -20.7]}}], "ESR_pattern's_standard_deviation_mT": {"whole": {"r²SCAN": 15.3, "LAK": 15.2, "HSE06": 17.3}, "without_the_nucleus_that_adds_most": {"r²SCAN": 2.9, "LAK": 3.3, "HSE06": 3.1}}, "run_times": ["r²SCAN single point with spin, and hyperfine couplings, in VASP (157 atoms): 1,253 s on 16 vCPUs (Intel Xeon).", "LAK single point with spin, and hyperfine couplings, in VASP (157 atoms): 2,173 s on 16 vCPUs (AMD EPYC).", "HSE06 single point with spin, and hyperfine couplings, in VASP (157 atoms): 3,976 s on 32 vCPUs (AMD EPYC)."]}